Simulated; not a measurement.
{"film": "amorphous Hf₂Si₂O₅N₂", "guest": "Ta", "charge": "0", "method": "Plane-wave PAW DFT in our DFT code, at Γ, in fixed periodic cells with one added atom of the guest. Many starts were proposed by a learned potential, and r²SCAN found every structure here, with a cutoff of 330 eV, coarse grids and a held total spin. Energies are single points at those structures, with a free spin and the program's search for lower electronic states, in r²SCAN, r²SCAN+rVV10 and PBEsol at 570 eV, and in HSE06 and DD-PBE0 at 510 eV. (The cutoffs are smooth, and the program's warnings quote their upper ends, 10% higher.) Another method may prefer another site, spin or path than r²SCAN's. DD-PBE0 is PBE0 with 1/ε∞ of exact exchange, here 0.27. A full shell with a wide gap was tested for a magnetic state only in r²SCAN. There is no spin–orbit coupling, and no thermal or zero-point term. A cell's highest filled and lowest empty Kohn–Sham levels are given where they lie at the guest, shifted for its images, which can put them outside the gap.", "cells": "The film is modelled by 6 periodic cells, with no surface, which were chosen from 12 for a low energy, a wide gap and few dangling bonds. First the learned potential PET-MAD-S 1.6 quenched them from the melt at a median rate of about 70 K/ps, with springs to keep hot anions from pairing. r²SCAN, in an earlier build of our DFT code, then aged each by keeping whichever of over 100 local disturbances lowered it, and r²SCAN+rVV10 relaxed it to zero stress. This record uses 2 of them.", "check_against_measurements": "This film and charge haven't been checked. In the method's main check, which it missed, singly charged ions' barriers in SiO₂ and As₂Se₃ were about a quarter too low. Six looser comparisons were from 56% too low to 31% too high, and four disputed or doubtful measurements were missed by factors of 2 to 9.", "known_errors": "Cells' barriers scatter by a median 21% of their mean. A missed chain leaves a barrier too high, and a missed site too low. Searched twice as hard from another seed, 11 barriers under 2.8 eV moved by a mean of 7% (37% at worst). Higher ones are usually too high: 11 moved by a mean of 12% (39% at worst), mostly downwards. The RPA, at r²SCAN's structures, differed from 113 full shells' barriers by a mean of 4%, and VASP's r²SCAN from 14 barriers by 1%. In cells four times as large, 9 barriers at charge +1 moved by a mean of 1.4%, and 3 other saddles weren't found again. Real films have rarer and deeper traps, and other defects, than a few small cells do.", "film_alone": {"atoms_in_a_cell": {"Hf": 20, "N": 20, "O": 50, "Si": 20}, "density_g_per_cm3": 6.31, "r²SCAN_permittivity_at_Γ_as_a_median_of_three_cells": {"static": 11.9, "optical": 3.76}, "gap_at_Γ_eV": {"r²SCAN": 3.48, "r²SCAN+rVV10": 3.44, "PBEsol": 3.03, "HSE06": 4.38, "DD-PBE0": 5.3}}, "definitions": "A cell's barrier is the highest top on the lowest chain of hops found that takes the guest from its lowest site to a site at least 10 Å away, and counts from the lowest site. The search, in r²SCAN, pulled the guest from the low sites in many directions, ran elastic bands between some of them, converged the saddles that mattered, and relaxed to both sides of each. The other methods were run only at the first site and r²SCAN's one or two highest tops, so they can miss their own highest. It's that atom's own barrier, with no field and no other defect. The charge is the whole cell's, and the barrier has no correction for its images. The film's strain energy is that of its atoms as they stand, with the guest taken away, over the untouched film. Its lasting change compares the last site with the first, each emptied and relaxed. Two of the film's atoms count as bonded up to 0.33 Å over their covalent radii's sum, unless both are Si, Ge, B or P and they share two or more N, O or C neighbours. A bond is listed as broken or made only if their distance also changes by over 0.5 Å, and a metal's contacts with metals, Si or Ge aren't listed.", "mean_barrier_eV": {"r²SCAN": 3.95, "r²SCAN+rVV10": 3.96, "PBEsol": 3.63, "HSE06": 4.01, "DD-PBE0": 4.08}, "methods_spread_percent_of_r²SCAN's": 11, "methods_agree_on_the_cells'_order": true, "rates": {"about": "log₁₀ of the rate a second of such a move, from each method's mean barrier, with an assumed prefactor of 10¹³ a second, no field, and the film and the charge unchanged. An error of 0.2 eV is 1.5 powers of ten at 400 °C.", "100 °C": {"r²SCAN": -40.3, "r²SCAN+rVV10": -40.5, "PBEsol": -36.0, "HSE06": -41.2, "DD-PBE0": -42.1, "r²SCAN's_slowest_and_fastest_cells": [-45.9, -34.7]}, "400 °C": {"r²SCAN": -16.6, "r²SCAN+rVV10": -16.6, "PBEsol": -14.2, "HSE06": -17.0, "DD-PBE0": -17.5, "r²SCAN's_slowest_and_fastest_cells": [-19.6, -13.5]}}, "by_cell": {"cell 1": {"search": "9 paths that a learned potential proposed, 704 pulls (107 of them drawing together atoms of the film that had lost a bond) and 22 bands met 407 sites and 69 converged saddles, in 32,345 force calls, of which the last 6,502 gained little or nothing.", "barrier_eV": {"r²SCAN": 4.36, "r²SCAN+rVV10": 4.38, "PBEsol": 3.93, "HSE06": 4.41, "DD-PBE0": 4.48}, "r²SCAN": {"lowest_site": {"film's_bonds_changed": {"broken": {"Hf–O": 1, "Si–N": 2, "Si–O": 2}, "made": {"Si–O": 1}}, "neighbours_Å": "O 1.95, N 1.96, O 1.99, N 2.01, O 2.05, N 2.62", "guest's_Bader_charge_e": 2.89, "cell's_moment_μB": 1.0, "guest's_Hirshfeld_moment_μB": 0.01, "film's_strain_energy_eV": 16.53, "atoms_within_3.6_Å_of_the_guest_xyz": "O 0.81 1.77 -0.13; N -0.82 -0.01 -1.79; O -1.40 0.32 1.37; N -0.79 -1.85 0.02; O 1.94 -0.46 -0.50; N 1.57 0.38 2.06; Hf -2.40 -1.45 -1.60; Hf -2.15 -1.63 1.87; Hf 3.03 1.23 0.55; Si -0.23 0.18 -3.36; Si 2.88 -1.75 -0.88; O -0.16 2.53 2.52; Si -0.61 -3.54 0.17"}, "highest_top": {"distance_from_the_lowest_site_Å": 1.8, "film's_bonds_changed_since_then": {"broken": {"Si–O": 1}, "made": {"Hf–O": 2, "Hf–N": 1, "Si–N": 2, "Si–O": 1}}, "neighbours_Å": "O 1.97, O 2.08, N 2.26, Si 2.38, O 2.50, O 2.75", "guest's_Bader_charge_e": 1.56, "cell's_moment_μB": 1.0, "film's_strain_energy_eV": 5.38, "atoms_within_3.6_Å_of_the_guest_xyz": "O -0.56 -0.92 1.65; O 0.03 2.06 -0.27; N 0.61 -1.46 -1.61; Si 1.76 -1.56 0.38; O 2.43 0.51 -0.33; O -1.80 1.27 1.65; Hf 1.83 2.00 0.77; O -2.50 -1.32 -0.97; N 0.79 -2.97 0.59; O 1.08 1.28 2.70; Hf -1.07 -2.68 -1.44; N -2.39 1.35 -1.71; Hf -1.89 2.70 -0.05; Hf -0.87 0.32 3.32; N 2.69 -0.97 2.04"}, "hops": [{"top_eV": 3.69, "top_is": "the highest point of a pull or a band, as no saddle converged", "neighbours_at_the_top_Å": "O 1.91, N 1.96, N 2.04, O 2.42, Si 2.43, O 2.92", "next_site_eV": 2.91, "neighbours_there_Å": "N 1.96, O 2.01, N 2.06, O 2.30, Si 2.41, Hf 2.60", "guest_moves_Å": 1.5, "film's_largest_move_Å": 4.0, "lesser_sites_passed": 2}, {"top_eV": 4.36, "top_is": "the highest point of a pull or a band, as no saddle converged", "neighbours_at_the_top_Å": "O 1.97, O 2.08, N 2.26, Si 2.38, O 2.50, O 2.75", "next_site_eV": 2.6, "neighbours_there_Å": "O 2.06, O 2.09, O 2.11, O 2.26, N 2.51", "guest_moves_Å": 1.8, "film's_largest_move_Å": 1.2, "lesser_sites_passed": 3}, {"top_eV": 4.18, "neighbours_at_the_top_Å": "O 1.94, O 2.11, O 2.39, O 2.60, N 2.69, Hf 3.81", "next_site_eV": 2.8, "neighbours_there_Å": "O 2.04, O 2.06, O 2.13, Hf 2.65, O 2.71", "guest_moves_Å": 4.4, "film's_largest_move_Å": 1.6, "lesser_sites_passed": 5}, {"top_eV": 4.35, "neighbours_at_the_top_Å": "N 2.08, O 2.10, O 2.33, N 2.34, O 2.41, Hf 2.68, Hf 2.72", "next_site_eV": 1.14, "neighbours_there_Å": "N 2.05, N 2.13, N 2.27, O 2.27, O 2.35, Hf 2.80", "guest_moves_Å": 4.0, "film's_largest_move_Å": 1.5, "lesser_sites_passed": 5}, {"top_eV": 3.23, "neighbours_at_the_top_Å": "N 2.17, O 2.18, N 2.29, O 2.31, Hf 3.15, Hf 3.63", "next_site_eV": 2.31, "neighbours_there_Å": "N 2.13, O 2.21, N 2.27, O 2.29, O 2.45", "guest_moves_Å": 1.2, "film's_largest_move_Å": 2.4, "lesser_sites_passed": 4}, {"top_eV": 3.91, "neighbours_at_the_top_Å": "N 1.91, O 2.12, O 2.95, O 2.95, Hf 2.98, N 3.01, Hf 3.14", "next_site_eV": 3.77, "neighbours_there_Å": "N 1.96, O 2.15, O 2.29, O 2.40, O 2.60, Hf 2.74, Hf 3.22", "guest_moves_Å": 2.3, "film's_largest_move_Å": 2.2, "lesser_sites_passed": 1}], "film's_bonds_changed_at_the_end": {"broken": {"Hf–O": 6, "Hf–N": 1, "Si–O": 2}, "made": {"Hf–O": 10, "Hf–N": 1, "Si–N": 2, "Si–O": 3}}, "lasting_change_in_the_film_eV": -6.39}}, "cell 2": {"search": "10 paths that a learned potential proposed, 612 pulls (149 of them drawing together atoms of the film that had lost a bond) and 19 bands met 419 sites and 70 converged saddles, in 32,634 force calls, of which the last 5,519 gained little or nothing.", "barrier_eV": {"r²SCAN": 3.53, "r²SCAN+rVV10": 3.54, "PBEsol": 3.34, "HSE06": 3.61, "DD-PBE0": 3.67}, "r²SCAN": {"lowest_site": {"film's_bonds_changed": {"broken": {"Hf–O": 6, "Si–N": 1, "Si–O": 3}, "made": {"Hf–O": 3, "Si–O": 2}}, "neighbours_Å": "O 1.89, O 1.90, O 1.91, N 2.00, Si 2.62, O 2.87", "guest's_Bader_charge_e": 2.53, "cell's_moment_μB": 1.0, "guest's_Hirshfeld_moment_μB": 0.01, "film's_strain_energy_eV": 12.87, "atoms_within_3.6_Å_of_the_guest_xyz": "O 0.63 0.33 -1.76; O -1.18 -1.49 -0.02; O 1.67 -0.46 0.79; N -0.69 0.76 1.72; Si -1.40 2.02 -0.93; O 1.27 -2.31 -1.15; Si -0.28 0.22 3.25; Hf -0.66 -2.79 -1.65; O 2.18 2.24 1.10; Hf 3.33 0.69 0.47; O -2.12 -0.96 -2.55; Hf -2.56 -1.64 1.69"}, "highest_top": {"distance_from_the_lowest_site_Å": 7.1, "film's_bonds_changed_since_then": {"broken": {"Hf–O": 4, "Si–O": 2}, "made": {"Hf–O": 7, "Si–N": 1, "Si–O": 3}}, "neighbours_Å": "O 2.09, N 2.16, N 2.26, Hf 2.67, O 2.95, O 2.96, Hf 2.99", "guest's_Bader_charge_e": 0.79, "cell's_moment_μB": 1.0, "guest's_Hirshfeld_moment_μB": 0.48, "highest_filled_level": {"over_the_film's_valence_edge_eV": 1.75, "share_on_the_guest": 0.46}, "lowest_empty_level": {"over_the_film's_valence_edge_eV": 2.77, "share_on_the_guest": 0.36}, "film's_strain_energy_eV": 2.48, "atoms_within_3.6_Å_of_the_guest_xyz": "O -0.41 1.94 0.68; N 1.37 -1.64 -0.34; N 0.86 0.14 2.08; Si -0.45 1.22 2.24; Hf 2.15 0.03 -1.58; O 1.16 1.93 -1.91; O -1.64 -2.25 1.00; Hf -2.96 -0.11 0.40; Hf 1.97 -1.48 1.71; N -1.95 0.47 2.26; Si 0.81 -2.60 -1.64; Si -1.63 2.81 -0.12; N 0.70 -1.47 -2.95; O -2.74 -1.65 -1.17; Hf -0.68 1.45 -3.13; Si -2.01 -2.93 -0.44"}, "hops": [{"top_eV": 2.27, "neighbours_at_the_top_Å": "O 2.00, O 2.02, O 2.05, N 2.08, O 2.13", "next_site_eV": 0.84, "neighbours_there_Å": "O 1.88, O 2.01, N 2.10, O 2.15, O 2.17", "guest_moves_Å": 0.5, "film's_largest_move_Å": 2.4, "lesser_sites_passed": 1}, {"top_eV": 3.11, "neighbours_at_the_top_Å": "O 1.89, O 1.99, O 2.00, N 2.10, O 2.42", "next_site_eV": 0.11, "neighbours_there_Å": "O 1.90, O 1.96, O 1.97, N 2.01, Si 2.59, O 2.85", "guest_moves_Å": 0.5, "film's_largest_move_Å": 2.4}, {"top_eV": 3.45, "neighbours_at_the_top_Å": "O 1.91, O 1.96, O 1.98, O 2.59, N 2.79", "next_site_eV": 1.92, "neighbours_there_Å": "O 2.07, O 2.09, O 2.10, O 2.16, N 2.17, O 2.35, Hf 2.63", "guest_moves_Å": 2.4, "film's_largest_move_Å": 1.3, "lesser_sites_passed": 3}, {"top_eV": 3.52, "neighbours_at_the_top_Å": "O 2.06, O 2.07, O 2.07, O 2.13, N 2.17, O 2.27, Hf 2.64", "next_site_eV": 1.98, "neighbours_there_Å": "O 2.06, O 2.07, O 2.18, O 2.22, N 2.26, O 2.32, Hf 2.70", "guest_moves_Å": 0.4, "film's_largest_move_Å": 1.8, "lesser_sites_passed": 3}, {"top_eV": 3.53, "neighbours_at_the_top_Å": "O 2.09, N 2.16, N 2.26, Hf 2.67, O 2.95, O 2.96, Hf 2.99", "next_site_eV": 0.36, "neighbours_there_Å": "N 2.03, O 2.08, N 2.09, O 2.20, O 2.39", "guest_moves_Å": 9.8, "film's_largest_move_Å": 1.4, "lesser_sites_passed": 17}, {"top_eV": 2.23, "neighbours_at_the_top_Å": "O 2.02, O 2.04, N 2.13, O 2.27, Hf 2.78", "next_site_eV": 1.4, "neighbours_there_Å": "N 2.02, O 2.05, O 2.09, O 2.21", "guest_moves_Å": 0.7, "film's_largest_move_Å": 1.4}], "film's_bonds_changed_at_the_end": {"broken": {"Hf–N": 3, "Hf–O": 11, "Si–O": 2}, "made": {"Hf–O": 10, "Hf–N": 1, "Si–N": 1, "Si–O": 4}}, "lasting_change_in_the_film_eV": 0.95}}}, "doubts": ["Some of these results are doubtful; see the notes after them."], "notes_on_the_results": {"doubts": ["At the lowest site in cell 1, in r²SCAN, r²SCAN+rVV10, PBEsol, HSE06 and DD-PBE0, much of the spin lies in the film, away from the guest.", "At the highest top in cell 1, in r²SCAN, r²SCAN+rVV10, PBEsol, HSE06 and DD-PBE0, an electron lies in the film, away from the guest.", "The highest top in cell 1 is the highest point of a pull or a band, as no saddle converged, so it's rough.", "At the lowest site in cell 2, in r²SCAN, r²SCAN+rVV10, PBEsol and HSE06, an electron lies in the film, away from the guest.", "At the lowest site in cell 2, in DD-PBE0, much of the spin lies in the film, away from the guest.", "In cell 2 the guest leaves the film damaged, so a lower way probably exists, which may be a collective one."]}, "run_times": ["further relaxations at one charge, in r²SCAN at the searches' cutoff, in our DFT code, 2 runs (111 atoms): 199 to 210 s each on one H100.", "a stretch of the search for hops, in r²SCAN at the searches' cutoff, in our DFT code, 8 runs (111 atoms): 542 to 4,255 s each on one H100.", "searches for saddles and their ends with a learned potential, and not DFT, 4 runs (111 atoms): 760 to 844 s each on one shared H100.", "saddles from proposed paths, in r²SCAN at the searches' cutoff, in our DFT code, 2 runs (111 atoms): 698 to 864 s each on one H100.", "bands that could complete a lower chain, in r²SCAN at the searches' cutoff, in our DFT code, 2 runs (111 atoms): 140 to 162 s each on one H100.", "single points in r²SCAN, with the search for lower states, in our DFT code, 8 runs (110 to 111 atoms): 235 to 1,680 s each on 8 vCPUs (AMD EPYC 9755).", "single points in r²SCAN, then r²SCAN+rVV10, then PBEsol, with the search for lower states, in our DFT code, 6 runs (111 atoms): 412 to 931 s each on 8 vCPUs (AMD EPYC 9755).", "single points in HSE06, then DD-PBE0, with the search for lower states, in our DFT code, 6 runs (111 atoms): 33 to 54 s each on one H100.", "relaxations of the film with the guest taken out, in r²SCAN at the searches' cutoff, in our DFT code, 2 runs (110 atoms): 734 to 832 s each on 4 vCPUs (AMD EPYC 9755)."]}